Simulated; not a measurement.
{"formula": "BaSnO3", "space_group": "Pm-3m", "property": "point defect", "of": {"defect": "O vacancy"}, "method": {"name": "r²SCAN supercell at one k-point, searched from several starting structures in PBEsol, corrected for its size, and set against HSE06's band edges, with the energies of the states that are stable or nearly so from a larger supercell of 130 atoms", "program": "VASP 6.6.1, with our DFT code for the band edges and the permittivity, and pydefect 0.10.1 for the correction", "known_error": "Seven anion vacancies' levels were 0.6 eV from measured ones on average; formation energies were 0.5 eV off for Schottky and Frenkel pairs, nearly all in halides, and a like calculation of neutral oxygen vacancies was 0.8 eV off; those tests had no larger supercell."}, "notes": ["Charges from +2 to 0 were calculated, in a supercell of 60 atoms whose images lie 10.1 Å apart. There, at one mean-value k-point, away from Γ, VASP relaxed seven defect structures with PBEsol, and then, with r²SCAN, the best at each charge that the defect held. A relaxation stops, often at its first step in the second functional, once it is predicted to gain under 4 meV more in the first or 8 meV in the second, and that gain is counted. One that runs out of steps may have up to 50 meV left. The size correction (after Kumagai and Oba) uses a static permittivity of 18.3.", "The remaining notes are on the crystal's structure and ground state.", "The gap of an oxide of Zn, Cd, In or tetravalent Sn in r²SCAN is often half the real one."], "caution": "Some of these results are doubtful; see the notes after them.", "values": {"host_band_gap_eV": 2.51, "stable_charges": [2, 1, 0], "further_charges_may_be_stable": true, "transition_levels": [{"charges": "+2/+1", "above_valence_band_eV": 2.32, "below_conduction_band_eV": 0.19}, {"charges": "+1/0", "above_valence_band_eV": 2.47, "below_conduction_band_eV": 0.04}], "formation_energy_with_fermi_level_at_valence_band_top_eV": {"+2": -3.66, "+1": -1.34, "0": 1.13}, "formation_energy_with_fermi_level_in_mid_gap_eV": -1.15, "growth_for_these_energies": {"favours_the_defect": "most", "chemical_potentials_from_elements_at_0_K_eV": {"O": -3.16}, "in_equilibrium_with": ["elemental Sn", "solid Ba₄Sn₃O₁₀ (structure by analogy)"]}, "opposite_growth": {"chemical_potentials_from_elements_at_0_K_eV": {"O": -1.1}, "in_equilibrium_with": ["O₂ gas at 1000 K and 1 bar"], "adds_to_formation_energy_eV": 2.06}, "unpaired_electrons": {"+2": 0, "+1": 1, "0": 0}, "capture_of_a_carrier": {"charge_before": 1, "captures": "hole", "zero_phonon_line_eV": 2.32, "relaxation_energy_eV": 0.78, "mean_phonon_energy_meV": 50, "huang_rhys_factor": 15.4, "classical_barrier_to_nonradiative_capture_eV": 0.76, "emission_peak_if_radiative_eV": 1.54, "emission_width_at_300_K_eV": 0.54}}, "structure": {"cell": {"a": 4.131}, "sites": [["Ba", "1a", 0, 0, 0], ["Sn", "1b", 0.5, 0.5, 0.5], ["O", "3c", 0, 0.5, 0.5]], "relaxed_in": "r²SCAN", "starting_structure": "a measured one from the Crystallography Open Database"}, "ground_state": {"method": "r²SCAN", "program": "our DFT code", "energy_above_hull_meV_per_atom": 0, "magnetic_order": "none"}, "notes_on_the_results": {"notes": ["Aligned by the mean electrostatic potential, HSE06's valence-band top lies 0.83 eV below r²SCAN's, and its conduction-band bottom 0.12 eV above r²SCAN's, whose gap is 1.56 eV with the supercell's settings. These values leave out spin–orbit coupling, which hardly changes the ground state's gap. Unless it is said below, a deep level stays put while those edges move, so its depth changes by that edge's shift.", "With r²SCAN, VASP also relaxed the states that are stable or nearly so in a larger supercell, of 130 atoms whose images lie 13.1 Å apart, and corrected them likewise. That changed their energies by −0.09 eV at +2, −0.14 eV at +1 and −0.23 eV at 0. The results include those changes, while the structures, the relaxation that follows a capture and any other state's energy are the first cell's. Counting from the valence-band top, the first cell alone gave (+2/+1) at 2.36 eV; (+1/0) not settled.", "At a charge of +2, its 2 nearest Sn (at first 2.07 Å away) move about 0.15 Å outwards. At a charge of +1, with one unpaired electron and 34% of the atoms' spin on two Sn and one O, its 2 nearest Sn (at first 2.07 Å away) move about 0.05 Å outwards. At a charge of 0, its 2 nearest Sn (at first 2.07 Å away) move about 0.1 Å inwards.", "At a charge of +1 the defect can capture a hole from the valence-band top, which frees 2.32 eV. The atoms then move, by 2.3 amu^½ Å in mass-weighted distance, and give 0.78 eV to phonons, so the emission peaks at 1.54 eV. Of that relaxation, 0.32 eV is the correction for the cell's size, mostly for the ions' polarisation beyond it. The motion and its forces are only those within the cell. By the forces that set off that motion, the phonons' mean energy is 50 meV, and so the Huang–Rhys factor is 15. That makes the band 0.47 eV wide at half its height in the cold, and 0.54 eV at 300 K. The two states' parabolas cross 0.76 eV up, which is the classical barrier to capture without light. Any error in HSE06's gap passes into these energies. Stiff modes rule the phonons' mean energy, so the Huang–Rhys factor is a lower bound. The hole is taken from its band's edge, though by this method it first traps itself in this crystal, by 0.23 eV, which would lower the zero-phonon line by as much. In our tests in GaN, this method's emission peaks were 0.15 to 0.9 eV too low.", "No run was made at a negative charge, since the search stops where PBEsol shows no level of the defect's own for more electrons, so such a state isn't ruled out.", "O₂ is taken as no richer than at 1000 K and 1 bar, and all else is at 0 K. With the Fermi level less than 1.83 eV above the valence-band top its energy is below zero, so it would form until it had pushed the Fermi level back.", "The charge +1 is stable by only 0.08 eV, which is within this method's error, so it may not be stable at all. HSE06 often makes so wide a gap too narrow, by a few tenths of an eV or, in the widest, by over 2 eV, so levels may lie further from one edge or both than is given, and one just inside the true gap may be missed. The edges' error also passes into the formation energies of charged states, and of those with a shallow or localised carrier."]}, "run_times": {"this_property": ["Our DFT code, r²SCAN single point (5 atoms, 128 k-points): 4 s on 4 vCPUs (AMD EPYC).", "Our DFT code, HSE06 single point (5 atoms, 128 k-points): 8 s on 16 vCPUs (AMD EPYC).", "Our DFT code, r²SCAN single point with band energies (5 atoms, 256 k-points, bands at 4 k-points): 4 s on 4 vCPUs (AMD EPYC).", "Our DFT code, r²SCAN DFPT Γ-point phonons, permittivity and Born charges with their ground state (5 atoms, 256 k-points, further k-points of its own for the field's response): 19 s on 4 vCPUs (AMD EPYC).", "pydefect, finite-size charge corrections, 10 runs: 2 to 3 s each on 4 vCPUs, summing to 24 s.", "Its runs, timed or not, include those on the perfect crystal, and any on an element, but not those behind its hull of competing phases."]}}